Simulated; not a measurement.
{"series": "Capture at the (+1/0) level of Re on a cation's site, in several hosts", "what_changes": "the host", "about": "These values are gathered from the members' own records, and the series may have further members that aren't given here. A pair of members is compared in the methods that have both. The methods disagree on it if two put it in opposite orders, each by more than any stated margin, and it's otherwise too close to tell if one is within that margin. Signs are counted likewise. A percentage is null where the mean size is within the margin. Agreement between methods doesn't show that they're right.", "quantities": [{"quantity": "the level above the valence band, in eV", "methods_and_checks": ["DFT, in supercells of 120 to 224 sites, with the screened hybrid HSE06, r²SCAN with 1/ε∞ of exact exchange (DD-r²SCAN), the middle-range hybrid HISS and plain r²SCAN. Each has its own band edges and its own curves, along the line between the two charges' minima. A small v is a vacancy. HSE06's levels passed their lab check, missing 55 measured ones, mostly in Si, Ge and GaN, by 0.13 eV on average (10% of the gap), while HISS's and r²SCAN's failed it. HSE06's differences within a host missed by 0.14 eV, nearly their own mean size, its only three in oxides were about 0.4 eV too shallow, and no gate oxide or silicon nitride was checked."], "members": [{"member": "Re_Ga in In₀.₅Ga₀.₅As, with In and Ga in alternate (001) planes (the real alloy is mostly random)", "note": "It's outside the gap in r²SCAN.", "DD-r²SCAN": 0.46, "r²SCAN": 0.3}, {"member": "Re_Mo in bulk 2H-MoS₂", "note": "Its own record has further notes.", "HSE06": 0.97, "DD-r²SCAN": 0.97, "HISS": 0.9}, {"member": "Re_Ga in zinc-blende GaAs", "DD-r²SCAN": 0.3, "r²SCAN": 0.14}, {"member": "Re_In in zinc-blende InP", "HSE06": 0.56, "DD-r²SCAN": 0.6}, {"member": "Re_W in bulk 2H-WSe₂", "note": "Its own record has further notes.", "r²SCAN": 0.92}, {"member": "Re_Ga in zinc-blende GaP", "HSE06": 0.39, "r²SCAN": 0.18}, {"member": "Re_Sn in rutile SnO₂", "note": "It's outside the gap in r²SCAN.", "HSE06": 2.49, "DD-r²SCAN": 2.83, "HISS": 2.84, "r²SCAN": 1.85}, {"member": "Re_Ga in wurtzite GaN", "note": "It's outside the gap in r²SCAN.", "HSE06": 2.87, "DD-r²SCAN": 3.12, "HISS": 3.19, "r²SCAN": 2.38}, {"member": "Re_Ti in tetragonal SrTiO₃", "note": "Its own record has further notes.", "HSE06": 2.47, "DD-r²SCAN": 2.6, "HISS": 2.84, "r²SCAN": 1.85}, {"member": "Re_Ti in rutile TiO₂", "note": "Its own record has further notes.", "HSE06": 2.33, "DD-r²SCAN": 2.31, "HISS": 2.68, "r²SCAN": 1.71}, {"member": "Re_Zr in monoclinic ZrO₂", "note": "Its own record has further notes.", "HSE06": 2.96, "DD-r²SCAN": 3.22, "HISS": 3.32, "r²SCAN": 2.43}, {"member": "Re_Al in wurtzite AlN", "HSE06": 3.21, "DD-r²SCAN": 3.75, "HISS": 3.68, "r²SCAN": 2.72}, {"member": "Re_Hf in monoclinic HfO₂", "note": "Its own record has further notes.", "HSE06": 2.98, "DD-r²SCAN": 3.26, "HISS": 3.34, "r²SCAN": 2.39}, {"member": "Re_Si in β-Si₃N₄", "HSE06": 2.16, "DD-r²SCAN": 2.73, "HISS": 2.56, "r²SCAN": 1.71}, {"member": "Re_Mg in rock-salt MgO", "note": "Its own record has further notes.", "HSE06": 4.62, "DD-r²SCAN": 5.78, "HISS": 5.31, "r²SCAN": 3.88}, {"member": "Re_Si in α-quartz SiO₂", "note": "Its own record has further notes.", "HSE06": 3.85, "DD-r²SCAN": 5.46, "HISS": 4.43, "r²SCAN": 3.08}, {"member": "Re_Al in α-Al₂O₃", "HSE06": 4.75, "DD-r²SCAN": 5.8, "HISS": 5.34, "r²SCAN": 4.07}]}, {"quantity": "the mean of the two charges' relaxation energies, in eV", "methods_and_checks": ["DFT, in supercells of 120 to 224 sites, with the screened hybrid HSE06, r²SCAN with 1/ε∞ of exact exchange (DD-r²SCAN), the middle-range hybrid HISS and plain r²SCAN. Each has its own band edges and its own curves, along the line between the two charges' minima. A small v is a vacancy. These missed their lab check: 20 in HSE06, mostly in GaN, were too large by 0.17 eV on average (53% of their mean), as an offset and not a factor, though changes within a host were good to 28%."], "members": [{"member": "Re_Ga in In₀.₅Ga₀.₅As, with In and Ga in alternate (001) planes (the real alloy is mostly random)"}, {"member": "Re_Mo in bulk 2H-MoS₂", "note": "Its own record has further notes. r²SCAN's rests on an extended curve.", "DD-r²SCAN": 0.18, "HISS": 0.23}, {"member": "Re_Ga in zinc-blende GaAs"}, {"member": "Re_In in zinc-blende InP", "r²SCAN": 0.09}, {"member": "Re_W in bulk 2H-WSe₂", "note": "Its own record has further notes. DD-r²SCAN's and r²SCAN's rest on an extended curve.", "HSE06": 0.24}, {"member": "Re_Ga in zinc-blende GaP", "HSE06": 0.09, "DD-r²SCAN": 0.09}, {"member": "Re_Sn in rutile SnO₂", "HSE06": 0.9, "DD-r²SCAN": 0.96, "HISS": 1.01, "r²SCAN": 0.75}, {"member": "Re_Ga in wurtzite GaN", "DD-r²SCAN": 0.52}, {"member": "Re_Ti in tetragonal SrTiO₃", "note": "Its own record has further notes.", "HSE06": 0.89, "DD-r²SCAN": 0.9, "HISS": 1.04, "r²SCAN": 0.67}, {"member": "Re_Ti in rutile TiO₂", "note": "Its own record has further notes.", "HSE06": 0.83, "HISS": 0.97, "r²SCAN": 0.61}, {"member": "Re_Zr in monoclinic ZrO₂", "note": "Its own record has further notes.", "HSE06": 1.52, "DD-r²SCAN": 1.56, "HISS": 1.65, "r²SCAN": 1.37}, {"member": "Re_Al in wurtzite AlN", "HSE06": 0.71, "DD-r²SCAN": 0.75, "HISS": 0.77, "r²SCAN": 0.7}, {"member": "Re_Hf in monoclinic HfO₂", "note": "Its own record has further notes.", "HSE06": 1.56, "DD-r²SCAN": 1.61, "HISS": 1.68, "r²SCAN": 1.43}, {"member": "Re_Si in β-Si₃N₄", "HSE06": 0.62, "DD-r²SCAN": 0.65, "r²SCAN": 0.6}, {"member": "Re_Mg in rock-salt MgO", "note": "Its own record has further notes.", "HSE06": 1.21, "HISS": 1.27, "r²SCAN": 1.17}, {"member": "Re_Si in α-quartz SiO₂", "note": "Its own record has further notes.", "HSE06": 1.41, "DD-r²SCAN": 1.51, "HISS": 1.48, "r²SCAN": 1.41}, {"member": "Re_Al in α-Al₂O₃", "DD-r²SCAN": 1.14, "HISS": 1.13, "r²SCAN": 1.06}]}, {"quantity": "the classical barrier to capturing an electron, in eV, where the level is in the gap and the curves give one under 2.5", "methods_and_checks": ["DFT, in supercells of 120 to 224 sites, with the screened hybrid HSE06, r²SCAN with 1/ε∞ of exact exchange (DD-r²SCAN), the middle-range hybrid HISS and plain r²SCAN. Each has its own band edges and its own curves, along the line between the two charges' minima. A small v is a vacancy. These missed their lab check: half of 16 in HSE06 were 0.12 to 2.3 eV where the measured activation energy is under 0.09, so a high one doesn't show that the real capture is slow."], "members": [{"member": "Re_Ga in In₀.₅Ga₀.₅As, with In and Ga in alternate (001) planes (the real alloy is mostly random)", "DD-r²SCAN": 0.05}, {"member": "Re_Mo in bulk 2H-MoS₂", "note": "Its own record has further notes. HSE06's is 0.0 to 2.5, by where the extension begins. DD-r²SCAN's and r²SCAN's rest on an extended curve. In HSE06 the range of the electron's barrier includes an extension from a point at which two orbitals seem to mix, which tends to be too high.", "r²SCAN": 0.04}, {"member": "Re_Ga in zinc-blende GaAs", "note": "HSE06's is over 2.5."}, {"member": "Re_In in zinc-blende InP"}, {"member": "Re_W in bulk 2H-WSe₂", "note": "Its own record has further notes. HSE06's, DD-r²SCAN's, HISS's and r²SCAN's rest on an extended curve.", "HSE06": 0.04, "r²SCAN": 0.0}, {"member": "Re_Ga in zinc-blende GaP", "note": "HSE06's is over 2.5."}, {"member": "Re_Sn in rutile SnO₂", "DD-r²SCAN": 0.01, "HISS": 0.01}, {"member": "Re_Ga in wurtzite GaN", "HSE06": 0.01, "DD-r²SCAN": 0.0, "HISS": 0.04}, {"member": "Re_Ti in tetragonal SrTiO₃", "note": "Its own record has further notes.", "HSE06": 0.0, "DD-r²SCAN": 0.02, "HISS": 0.01, "r²SCAN": 0.02}, {"member": "Re_Ti in rutile TiO₂", "note": "Its own record has further notes. HSE06's and DD-r²SCAN's rest on an extended curve.", "HSE06": 0.03, "r²SCAN": 0.0}, {"member": "Re_Zr in monoclinic ZrO₂", "note": "Its own record has further notes. HSE06's, DD-r²SCAN's and r²SCAN's rest on an extended curve.", "r²SCAN": 0.02}, {"member": "Re_Al in wurtzite AlN"}, {"member": "Re_Hf in monoclinic HfO₂", "note": "Its own record has further notes. r²SCAN's rests on an extended curve."}, {"member": "Re_Si in β-Si₃N₄", "note": "HSE06's is over 2.5."}, {"member": "Re_Mg in rock-salt MgO", "note": "Its own record has further notes. HSE06's, DD-r²SCAN's and HISS's rest on an extended curve."}, {"member": "Re_Si in α-quartz SiO₂", "note": "Its own record has further notes. HSE06's and r²SCAN's rest on an extended curve."}, {"member": "Re_Al in α-Al₂O₃", "note": "HSE06's, DD-r²SCAN's, HISS's and r²SCAN's rest on an extended curve."}]}, {"quantity": "the classical barrier to capturing a hole, in eV, where the level is in the gap and the curves give one under 2.5", "methods_and_checks": ["DFT, in supercells of 120 to 224 sites, with the screened hybrid HSE06, r²SCAN with 1/ε∞ of exact exchange (DD-r²SCAN), the middle-range hybrid HISS and plain r²SCAN. Each has its own band edges and its own curves, along the line between the two charges' minima. A small v is a vacancy. These missed their lab check: half of 16 in HSE06 were 0.12 to 2.3 eV where the measured activation energy is under 0.09, so a high one doesn't show that the real capture is slow."], "members": [{"member": "Re_Ga in In₀.₅Ga₀.₅As, with In and Ga in alternate (001) planes (the real alloy is mostly random)"}, {"member": "Re_Mo in bulk 2H-MoS₂", "note": "Its own record has further notes."}, {"member": "Re_Ga in zinc-blende GaAs", "note": "DD-r²SCAN's, HISS's and r²SCAN's rest on an extended curve.", "r²SCAN": 0.02}, {"member": "Re_In in zinc-blende InP", "note": "HSE06's, DD-r²SCAN's and r²SCAN's rest on an extended curve."}, {"member": "Re_W in bulk 2H-WSe₂", "note": "Its own record has further notes. r²SCAN's rests on an extended curve."}, {"member": "Re_Ga in zinc-blende GaP", "note": "HSE06's, DD-r²SCAN's, HISS's and r²SCAN's rest on an extended curve.", "r²SCAN": 0.03}, {"member": "Re_Sn in rutile SnO₂", "note": "HSE06's, DD-r²SCAN's and HISS's rest on an extended curve."}, {"member": "Re_Ga in wurtzite GaN", "note": "HSE06's is over 2.5."}, {"member": "Re_Ti in tetragonal SrTiO₃", "note": "Its own record has further notes. HSE06's, DD-r²SCAN's, HISS's and r²SCAN's rest on an extended curve."}, {"member": "Re_Ti in rutile TiO₂", "note": "Its own record has further notes. HSE06's, DD-r²SCAN's, HISS's and r²SCAN's rest on an extended curve."}, {"member": "Re_Zr in monoclinic ZrO₂", "note": "Its own record has further notes. HSE06's is 0.5 to 0.8, by where the extension begins. r²SCAN's rests on an extended curve."}, {"member": "Re_Al in wurtzite AlN", "note": "HSE06's and r²SCAN's rest on an extended curve."}, {"member": "Re_Hf in monoclinic HfO₂", "note": "Its own record has further notes. HSE06's, DD-r²SCAN's, HISS's and r²SCAN's rest on an extended curve."}, {"member": "Re_Si in β-Si₃N₄"}, {"member": "Re_Mg in rock-salt MgO", "note": "Its own record has further notes. HSE06's and r²SCAN's rest on an extended curve."}, {"member": "Re_Si in α-quartz SiO₂", "note": "Its own record has further notes."}, {"member": "Re_Al in α-Al₂O₃", "note": "HSE06's is over 2.5."}]}]}